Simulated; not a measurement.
{"formula": "Ba4ZnIn", "space_group": "P4/mmm", "property": "electron–phonon coupling and superconductivity", "method": {"name": "An attempt at harmonic phonons and their coupling to the electrons by linear response in r²SCAN, without spin–orbit coupling, and then at the isotropic Eliashberg equations, with an assumed μ* of 0.13, the conventional value (arXiv:cond-mat/9604124), which we take at the phonons' root mean square energy", "program": "dft", "known_error": "In our tests on 39 superconductors it gave 0.3 to 5.5 times the measured transition temperature, and typically 1.3 times, on 20 its λ was typically 1.5 times the value inferred from experiment, and a few metals that hardly superconduct, or don't, got transitions of up to 12 K."}, "notes": ["The second relaxation and the linear response have no dispersion forces."], "caution": "Some of these results are doubtful; see the notes after them.", "structure": {"cell": {"a": 4.175, "c": 15.445}, "sites": [["Ba", "2g", 0, 0, 0.3675], ["Ba", "2h", 0.5, 0.5, 0.122], ["Zn", "1a", 0, 0, 0], ["In", "1d", 0.5, 0.5, 0.5]], "relaxed_in": "r²SCAN+rVV10", "starting_structure": "a calculated one from the Alexandria database"}, "values": {"electron_phonon_coupling_lambda": null, "superconducting_temperature_K": null}, "ground_state": {"method": "r²SCAN+rVV10", "program": "dft", "energy_above_hull_meV_per_atom": 25, "magnetic_order": "ferromagnetic", "kind_of_order_is_decided_in_this_method": false}, "notes_on_the_results": {"notes": ["No value is given. The ground state has moments, which a run in PBEsol didn't keep, and this calculation is of the crystal without them.", "The run's numbers follow all the same. They may be far off.", "The DFT code relaxed the crystal again in r²SCAN, where its volume is 2.9% larger. Linear response gave its harmonic phonons and their coupling to the electrons, on a mesh that stands for a supercell 13 Å wide. The electrons' smearing of 0.4 eV, with which the phonons were calculated, can hide a weak charge-density wave. For the sums over the Fermi surface, the phonons and their coupling were interpolated onto a much denser mesh.", "Coupling: λ = 0.33, with 0.71 states per eV per atom at r²SCAN's Fermi level. The phonons that couple have a logarithmic mean of 6.4 meV and a root mean square of 7.8 meV, so λ⟨ω²⟩ = 20 meV². That product goes inversely as the mass of the atoms that move, so it weighs light atoms most, and compares the strength of scattering only between crystals of like masses. The highest phonon is 12.3 meV.", "Phonons under 7.0 meV give half of λ. By wavevector, the 41% of the zone that couples most strongly gives half. The three lowest of the 18 branches give 36%. By the atoms that move, Ba gives 0.20, Zn gives 0.04 and In gives 0.08.", "Transition: the isotropic Eliashberg equations give none down to 0.1 K with an assumed repulsion of μ* = 0.13, or even 0.10. The anisotropic equations, which let the gap vary over the Fermi surface as it can in a clean crystal, and follow the density of states away from the Fermi level, give 0.11 K.", "The coupling makes the electrons 1 + λ = 1.33 times as heavy, and with that their heat capacity over the temperature is γ = 13.29 mJ/(mol K²) per formula unit. The bands alone give a plasma energy of E = 2.9 eV and a Fermi speed of v = 0.46 × 10⁶ m/s, in the mean over directions. With no isotropic transition, no gap, penetration depth or coherence length is given.", "With an eighth of the points on the mesh for the Fermi surface, λ comes out 2% higher. The full mesh's density of states is within 3% of the converged one. The phonons' own mesh wasn't refined. The phonons were calculated directly at none of the wavevectors that would double the primitive cell, so an instability there could be missed.", "The remaining notes are on the crystal's structure and ground state.", "The magnetic order is undecided, since the lowest states are too close to rank with confidence. DFT often gives a metal weak moments that the real one lacks, so this one's may not be real."]}, "run_times": {"this_property": ["r²SCAN single point (6 atoms, 32 k-points): 9 s on 4 vCPUs (Intel Xeon).", "r²SCAN relaxation (6 atoms, 243 k-points, 5 steps): 29 s on 4 vCPUs (Intel Xeon).", "r²SCAN relaxation (6 atoms, 324 k-points, 4 steps): 10 s on 16 vCPUs (Intel Xeon).", "r²SCAN DFPT electron–phonon coupling with its ground state, Boltzmann resistivity and Eliashberg equations (6 atoms, 243 k-points, 9-point q-mesh, 4,608-point fine k- and q-mesh): 12 min on 60 vCPUs (Intel Xeon).", "Together these used 12 vCPU-hours."]}}